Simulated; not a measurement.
{"formula": "Mg16IrAl12", "space_group": "Cm", "property": "relaxed structure and formation energy", "method": {"name": "r²SCAN", "program": "dft", "known_error": "On alloys and other crystals with few anions or none in our tests, it missed measured formation enthalpies by 0.05 eV per atom and volumes by 1.5% on average. Its competing phases and elements may have used any of our builds. Put on one zero, their energies agreed within 0.13 meV per atom in nine of ten, but about one magnetic run in fifty ended in another state."}, "notes": ["A learned potential took the relaxation's first steps, and DFT finished it. No distortion of lower symmetry was looked for, except any that an order of spins or orbitals brings, so the crystal may be unstable against one.", "The values with spin–orbit coupling rest on a further run, with no atom moved. All the others leave it out.", "The hull is built from a list of measured and predicted phases of these elements, in the same method. Most of those were relaxed by a learned potential and then loosely by DFT, which in a few left the potential's cell as it was.", "In our tests the cohesive energies of 22 transition metals missed by 0.4 eV per atom on average, and a compound carries its elements' errors in proportion.", "The states at the Fermi level are averaged over about 0.1 eV.", "A label such as Mg1 counts that element's sites, in the structure's order.", "The formation energy is relative to hcp Mg, fcc Ir and fcc Al."], "structure": {"cell": {"a": 10.396, "b": 14.505, "c": 8.973, "beta": 124.6}, "sites": [["Mg", "2a", 0, 0, 0], ["Mg", "2a", 0.0175, 0, 0.3631], ["Mg", "2a", 0.3197, 0, 0.0594], ["Mg", "2a", 0.3995, 0, 0.6897], ["Mg", "4b", 0.0273, 0.3123, 0.6672], ["Mg", "4b", 0.0576, 0.3788, 0.3779], ["Mg", "4b", 0.2101, 0.2018, 0.0353], ["Mg", "4b", 0.3342, 0.3245, 0.3615], ["Mg", "4b", 0.3543, 0.341, 0.7583], ["Mg", "4b", 0.456, 0.1532, 0.9584], ["Ir", "2a", 0.6887, 0, 0.7137], ["Al", "2a", 0.6556, 0, 0.1876], ["Al", "2a", 0.8294, 0, 0.5556], ["Al", "4b", 0.0039, 0.19, 0.172], ["Al", "4b", 0.1063, 0.0944, 0.7178], ["Al", "4b", 0.1943, 0.1858, 0.5365], ["Al", "4b", 0.238, 0.4086, 0.9867], ["Al", "4b", 0.2694, 0.0914, 0.3359]], "relaxed_in": "r²SCAN", "before_relaxation": {"source": "a calculated one from the Alexandria database", "space_group": "Cm", "cell": {"a": 10.454, "b": 14.641, "c": 9.022, "beta": 124.75}, "sites": [["Mg", "2a", 0, 0, 0], ["Mg", "2a", 0.0156, 0, 0.3604], ["Mg", "2a", 0.32, 0, 0.0596], ["Mg", "2a", 0.3983, 0, 0.6887], ["Mg", "4b", 0.0264, 0.3119, 0.6663], ["Mg", "4b", 0.0569, 0.3787, 0.377], ["Mg", "4b", 0.2102, 0.2017, 0.035], ["Mg", "4b", 0.3336, 0.3249, 0.3606], ["Mg", "4b", 0.3544, 0.3409, 0.7581], ["Mg", "4b", 0.4551, 0.1532, 0.9573], ["Ir", "2a", 0.6876, 0, 0.712], ["Al", "2a", 0.6548, 0, 0.1874], ["Al", "2a", 0.8301, 0, 0.5548], ["Al", "4b", 0.0027, 0.1906, 0.1702], ["Al", "4b", 0.1077, 0.0941, 0.7179], ["Al", "4b", 0.1932, 0.1867, 0.535], ["Al", "4b", 0.2382, 0.4084, 0.9874], ["Al", "4b", 0.2685, 0.0914, 0.3345]]}}, "values": {"formation_energy_eV_per_atom": -0.079, "energy_above_hull_meV_per_atom": 37, "cohesive_energy_eV_per_atom": 2.76, "band_gap_eV": 0.0, "states_at_fermi_level_per_eV_per_atom": 0.34, "unenhanced_sommerfeld_coefficient_mJ_per_K2_per_mol_of_atoms": 0.8, "density_g_per_cm3": 2.7, "volume_Å3_per_atom": 19.2, "magnetic_order": "none", "formation_energy_with_spin_orbit_eV_per_atom": -0.078, "band_gap_with_spin_orbit_eV": 0.0, "states_at_fermi_level_with_spin_orbit_per_eV_per_atom": 0.34, "dimensions_of_bonding": 3, "is_polar": true, "nearest_neighbours_Å": {"Ir–Al": 2.55, "Al–Al": 2.63, "Mg–Ir": 2.76, "Mg–Al": 2.8}, "neighbours": {"Mg1": "1 Ir at 2.76 Å, 6 Mg (4 at 2.93 to 3.16 and 2 at 3.56 Å) and 9 Al at 2.97 to 3.56 Å", "Mg2": "12 Al at 3.07 to 3.26 Å and 4 Mg (1 at 3.16, 2 at 3.17 and 1 at 3.34 Å)", "Mg3": "5 Al (2 at 2.91, 1 at 2.99 and 2 at 3.11 Å) and 7 Mg at 3.04 to 3.10 Å", "Mg4": "1 Ir at 2.89 Å, 8 Al at 2.96 to 3.48 Å and 5 Mg (2 at 3.08, 2 at 3.09 and 1 at 3.34 Å)", "Mg5": "5 Al at 2.80 to 3.23 Å, 7 Mg at 2.95 to 3.24 Å and 1 Ir at 3.10 Å", "Mg6 and Mg9": "5 Al at 2.83 to 3.17 Å, 7 Mg at 2.93 to 3.52 Å and 1 Ir at 2.77 to 3.06 Å", "Mg7": "5 Al at 2.87 to 3.07 Å and 8 Mg at 3.02 to 3.56 Å", "Mg8": "9 Al at 3.01 to 3.44 Å and 6 Mg at 3.02 to 3.53 Å", "Mg10": "5 Al at 2.83 to 3.20 Å and 8 Mg at 3.04 to 3.53 Å", "Ir": "3 Al (1 at 2.55 and 2 at 2.57 Å) and 8 Mg at 2.76 to 3.10 Å", "Al1": "3 Al (1 at 2.72 and 2 at 2.74 Å) and 8 Mg at 2.94 to 3.15 Å", "Al2 and Al6": "1 Ir at 2.55 to 2.57 Å, 3 Al at 2.65 to 2.74 Å and 8 Mg at 2.80 to 3.32 Å [distorted icosahedron]", "Al3 and Al4": "3 Al at 2.63 to 2.74 Å and 9 Mg at 2.83 to 3.56 Å [distorted icosahedron]", "Al5": "3 Al (1 at 2.63, 1 at 2.69 and 1 at 2.71 Å) and 9 Mg at 2.83 to 3.35 Å [distorted icosahedron]", "Al7": "3 Al (1 at 2.65, 1 at 2.69 and 1 at 2.71 Å) and 8 Mg at 2.83 to 3.43 Å"}, "lowest_mixture_of_other_formulas": [{"formula": "Mg3Al2", "space_group": "P4_132", "share_of_atoms": 0.776, "formation_energy_eV_per_atom": -0.018, "structure_is_from": "OQMD"}, {"formula": "IrAl3", "space_group": "P6_3/mmc", "share_of_atoms": 0.138, "formation_energy_eV_per_atom": -0.742, "structure_is_from": "the Materials Project"}, {"formula": "Mg", "share_of_atoms": 0.086}], "energy_above_that_mixture_meV_per_atom": 37}, "notes_on_the_results": {"notes": ["Another structure of this formula, one from the Materials Project in space group R3m, lies 17 meV per atom above the crystal.", "No moments survive from a start with parallel spins."]}, "run_times": {"relaxation_and_ground_state": ["The learned potential PET-MAD, first guess at the structure, which DFT may not use (29 atoms): 11 s on 4 vCPUs (Intel Xeon).", "r²SCAN single point, 4 runs (29 atoms): from 14 s (4×4×4 k-mesh, spin-polarised, light settings) to 27 s (180 k-points) on 16 vCPUs, summing to 80 s.", "r²SCAN relaxation, 2 runs (29 atoms): 20 s (72 k-points, 5 steps) and 38 s (180 k-points, 4 steps) on 16 vCPUs (AMD EPYC).", "r²SCAN single point with band energies (29 atoms, 90 k-points, bands at 156 k-points): 1.7 min on 16 vCPUs (Intel Xeon).", "r²SCAN single point with density of states (29 atoms, 32 k-points, 256-point k-mesh for the density of states): 22 s on 16 vCPUs (AMD EPYC).", "r²SCAN+SOC single point with density of states (29 atoms, 32 k-points, 256-point k-mesh for the density of states): 92 s on 16 vCPUs (AMD EPYC).", "Together these used 95 vCPU-minutes."]}}